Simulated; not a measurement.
{"formula": "NaI", "space_group": "Fm-3m", "property": "the electronic and static permittivities, Born charges and optical vibrations at Γ", "method": {"name": "the dielectric response, starting from the crystal as relaxed in PBE+D3", "program": "our DFT code", "run_in": "PBE+D3", "as_run": ["Our DFT code calculated the response to a field and the vibrations at Γ by perturbation theory in PBE+D3, for the relaxed crystal. The k-mesh may be coarse for the vibrations. It wasn't refined further, since a small error in their forces would change the static permittivity by under 4%."], "by_quantity": ["birefringence: PBE+D3, of the electrons alone, at long wavelengths; in size", "refractive index: PBE+D3, of the electrons alone, at long wavelengths"], "in_general": "Perturbation theory gives the electronic permittivity and, except in most magnets, the Born charges. Where it can't take the ground state's functional, another stands in. Harmonic vibrations give the ions' part. Against measurements, r²SCAN's electronic permittivity was typically 5% off (HSE06's 2%), at worst 31% high or 66% low, and the top frequency 3%. Across 120 crystals, r²SCAN's static permittivity was typically 4% off below 20, and 21% above. Our DFT code gives the electrons' response and force constants. A repeat uses VASP. Our own scripts take slopes where runs give only forces or Berry phases, impose symmetry and sum rules, find the modes, and apply Gonze and Lee's formulas."}, "caution": "Some of these results are doubtful; see the notes after them.", "structure": {"cell": {"a": 6.359}, "sites": [["Na", "4a", 0, 0, 0], ["I", "4b", 0.5, 0.5, 0.5]], "relaxed_in": "PBE+D3", "starting_structure": "a measured one from the Crystallography Open Database"}, "values": {"electronic_permittivity": 3.46, "static_permittivity": 6.8, "refractive_index": 1.861, "birefringence": 0, "lowest_optical_vibration_at_Γ_in_cm⁻¹": 128, "highest_vibration_at_Γ_without_the_longitudinal_shift_in_cm⁻¹": 128, "highest_vibration_at_Γ_with_the_longitudinal_shift_in_cm⁻¹": 179}, "notes_on_the_results": {"notes": ["Our DFT code calculated the response to a field and the vibrations at Γ by perturbation theory in PBE+D3, for the relaxed crystal. The k-mesh may be coarse for the vibrations. It wasn't refined further, since a small error in their forces would change the static permittivity by under 4%.", "Electronic permittivity ε∞, with the ions held: 3.46. Well below the gap and above the vibrations, the mean gives a refractive index of 1.861.", "Born charges in e, as means over directions: Na +1.18, I −1.18.", "Static permittivity, with the ions free and the cell held: 6.80. The ions' part comes from the vibration at 128 cm⁻¹, whose kinetic energy is 85% Na and 15% I.", "Optical vibrations at Γ, without the longitudinal shift, in cm⁻¹: 128* (×3). Those marked * are infrared-active. With the field that a long polar wave brings, the highest frequency in any direction is 179 cm⁻¹."]}, "run_times": {"this_calculation": ["Our DFT code, PBE+D3 DFPT Γ-point phonons, permittivity and Born charges with their ground state (2 atoms, 5×5×5 k-mesh, 6×6×6 k-mesh for the field's response in a reduced basis): 9 s on 4 vCPUs (Intel Xeon)."]}}